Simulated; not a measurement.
{"formula": "BeSnAsP", "space_group": "Cc", "property": "electric field gradients and quadrupole couplings", "method": {"name": "r²SCAN", "program": "dft", "known_error": "In our tests on 74 crystals, 83 quadrupole couplings of various elements lay typically 10% from the measured ones, and within 25% four times in five, though small ones can be far off."}, "notes": ["The gradients are for atoms at rest. Vzz is the tensor's principal value of largest size. A coupling is the size of eQVzz/h, for the isotope's tabulated quadrupole moment Q (Stone, IAEA, INDC(NDS)-0833, 2021).", "Spin–orbit coupling is left out, which can move the gradients at and beside Sn. In our tests it moved some heavy elements' by next to nothing, and Bi's in Bi₂Se₃ by over half."], "structure": {"cell": {"a": 7.8, "b": 7.793, "c": 6.754, "beta": 125}, "sites": [["Be", "4a", 0, 0.1161, 0], ["Sn", "4a", 0.0118, 0.3711, 0.4994], ["As", "4a", 0.354, 0.152, 0.2493], ["P", "4a", 0.406, 0.4002, 0.7498]], "relaxed_in": "r²SCAN", "starting_structure": "a calculated one from the Open Quantum Materials Database"}, "values": {"sites": {"Be": {"Vzz_1e21_V_per_m2": -0.131, "asymmetry": 0.49, "isotope": "9Be", "quadrupole_coupling_size_MHz": 0.167, "highest_NQR_line_MHz": 0.087}, "Sn": {"Vzz_1e21_V_per_m2": 1.44, "asymmetry": 0.16}, "As": {"Vzz_1e21_V_per_m2": -20.2, "asymmetry": 0.4, "Vzz_axis": "at 29° to its shortest bond (to Be)", "isotope": "75As", "quadrupole_coupling_size_MHz": 152, "highest_NQR_line_MHz": 78.0}, "P": {"Vzz_1e21_V_per_m2": -8.01, "asymmetry": 0.53}}}, "ground_state": {"method": "r²SCAN", "program": "dft", "energy_above_hull_meV_per_atom": 5, "magnetic_order": "none"}, "notes_on_the_results": {"notes": ["By Löwdin's projections, As's p orbital along the axis of Vzz holds 1.33 electrons, and the two across it 1.12 each on average. These counts move charge from anions to cations, so they compare only between sites with like neighbours, and to about 0.03 electron. In our tests such counts followed large changes of a gradient, but not always those of about 10%.", "The remaining notes are on the crystal's structure and ground state.", "At its size, the gap in r²SCAN is typically 20 to 40% too narrow, by our tests, and can be under half the real one."]}, "run_times": {"this_property": ["r²SCAN single point with electric field gradients (8 atoms, 245 k-points): 19 s on 4 vCPUs (AMD EPYC).", "r²SCAN single point (8 atoms, 245 k-points): 22 s on 4 vCPUs (AMD EPYC).", "Together these used 2.7 vCPU-minutes."]}}